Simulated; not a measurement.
{"material": "amorphous Si₃N₄", "defect": "Ir in place of Si", "method": "These results are calculated by density functional theory, in the hybrid HSE06 unless a key names another functional. The film is modelled by 6 periodic cells, with no surface, which were chosen from 32 for a low energy, a wide gap and few dangling bonds. First learned NEP potentials quenched them from the melt at about 20 K/ps and a chosen density, with springs against gas molecules, and the learned PET-MAD-S 1.6 annealed those. r²SCAN then aged each by keeping whichever of over 100 local disturbances lowered it, and r²SCAN+rVV10 relaxed it to zero stress. Plain r²SCAN then relaxed its atoms once more. Each site is a random Si atom of a cell. The film only relaxes about the defect, and isn't melted or annealed with it, so an impurity that was there during growth may be bonded otherwise. Our plane-wave PAW DFT code relaxed each charge at fixed volume and spin, first in r²SCAN (500 eV) from distorted starts and from the neighbouring charges' structures, and then in HSE06 (450 eV) from the best of those, at Γ. Spin–orbit coupling and zero-point motion are left out. Charged cells have Kumagai and Oba's correction, and vertical levels that of Gake et al., both in our own code, with the film's dielectric constants from perturbation theory in r²SCAN, at Γ in one to three of its cells.", "known_error": "In our tests, mostly on vacancies, H and main-group guests in oxides and nitrides, a site's thermodynamic level in HSE06 moved by 0.05 eV in VASP at the same structures (root mean square), by 0.2 in a cell four times as large, and by 0.2 with 60% more starts, which moved a mean of six sites by 0.1. Most hardly moved, and a few by 1 eV or more. Those starts moved HSE06's vertical levels by 0.4 eV, and formation energies in both HSE06 and r²SCAN by 0.2, apart from two sites in Si₃N₄. Where we compared them, HSE06's gaps of such cells lay from about 1.5 eV under measured ones (SiO₂ and AlN) to about 1 over (Nb₂O₅), so whether a level near an edge is in a real film's gap isn't settled.", "check_against_measurements": "We found no measured level of an identified defect in an amorphous nitride. In HSE06, eleven vertical levels in amorphous oxides were 0.9 eV from measured absorption, photoemission and detrapping energies (root mean square), which misses our bar of 0.6, though an absorption also has the attraction that these leave out. The error in a change was 1.2 eV, against 2.1 for predicting none. HSE06's thermodynamic levels in two silicate glasses failed against redox potentials in melts: under 80% of pairs were in order, and changes were worse than predicting none. A melt compensates each charge and these cells don't, and the errors follow the defect's charge, by about 1 eV for each unit.", "definitions": "A level is the Fermi level at which two relaxed charges are equal in energy, whatever barrier lies between them. A vertical level keeps the atoms of its first charge, and has no attraction between electron and hole. Each method's edges are its own highest filled and lowest empty levels of the same cell with nothing added. They can be tail states, and they and the film's own traps can lie on the miscoordinated atoms that a fast quench leaves. U is the level at which a charge gains an electron less that at which it loses one. It is given only at sites where every carrier is on or beside the defect, and the spin on the Ir changes in both steps with no bond between anions made or broken, so its mean needn't be the difference of the mean levels. A carrier counts as spread if under about half of it lies in a sphere of 15 atoms' volume. So small a cell can't hold a shallow, hydrogen-like state. A state with no unpaired electron is spin-restricted. Each method has its own state of each charge, which is the lowest that it found, except that one with a spread carrier has to be 0.7 eV lower to count, and one with a carrier trapped elsewhere 0.5 eV. Charges that weren't tried can be lower, as the film itself can trap further carriers. A bond is any contact within 0.45 Å of the covalent radii's sum that no third atom bridges at over 80°. Formation energies have the Fermi level at the method's own valence edge, and exchange atoms with fcc Ir and Si. They leave out what the glass itself gained, where undoing the defect shows a gain. If the Ir held all the change, its formal valence would be the charge plus 4. An atom's spin or share is that in its Voronoi cell.", "charges_tried": ["+1", "0", "−1", "−2", "−3"], "site": "2 of 6", "place_angstrom": [8.23, 4.39, 2.87], "bonds_of_the_Si_that_was_there_in_r2scan": "N at 1.70, N at 1.75, N at 1.79, N at 1.84 Å", "the_host_cells_atoms_by_number_of_bonds_in_r2scan": {"N": {"2": 1, "3": 60, "4": 3}, "Si": {"4": 46, "5": 2}}, "structure_before_relaxing_made_from_the_r2scan_host": {"lattice_angstrom": [[10.619, -0.158, -0.106], [-0.158, 10.69, -0.141], [-0.106, -0.141, 10.479]], "positions_angstrom": {"N1": [0.55, 4.46, 7.62], "N2": [4.6, 6.64, 1.6], "N3": [0.06, 0.04, 9.48], "N4": [8.17, 7.61, 5.54], "N5": [5.01, 1.41, 7.91], "N6": [9.99, 6.92, 7.73], "N7": [3.79, 0.19, 2.84], "N8": [1.54, 6.43, 2.78], "N9": [5.34, 2.45, 2.53], "N10": [9.63, 4.79, 9.61], "N11": [8.57, 9.39, 0.23], "N12": [2.85, 2.61, 3.83], "N13": [8.96, 4.4, 1.33], "N14": [6.06, 8.9, 1.23], "N15": [9.39, 5.34, 3.94], "N16": [0.97, 1.73, 7.36], "N17": [8.9, 1.53, 7.37], "N18": [7.3, 2.91, 9.3], "N19": [1.65, 4.62, 5.12], "N20": [2.07, 8.1, 8.61], "N21": [0.48, 9.07, 1.73], "N22": [0.34, 3.34, 2.8], "N23": [2.88, 5.61, 7.9], "N24": [4.03, 3.67, 6.18], "N25": [1.42, 6.94, 6.08], "N26": [4.28, 9.87, 5.14], "N27": [3.47, 9.45, 0.34], "N28": [5.15, 1.53, 4.97], "N29": [1.36, 10.52, 4.1], "N30": [-0.05, 8.21, 4.43], "N31": [8.09, 2.64, 3.16], "N32": [10.11, 2.69, 4.92], "N33": [9.4, 1.93, 0.3], "N34": [3.03, 3.09, 8.62], "N35": [6.72, 2.96, 6.47], "N36": [8.3, 8.12, 2.8], "N37": [1.63, 1.11, 1.49], "N38": [6.93, 7.29, 7.66], "N39": [3.98, 5.3, 3.74], "N40": [2.85, 8.22, 4.15], "N41": [4.43, 7.19, 9.51], "N42": [4.89, 9.41, 8.45], "N43": [5.58, 4.73, 8.1], "N44": [5.77, 7.71, 4.06], "N45": [2.2, 6.57, 0.4], "N46": [4.1, 1.62, 0.25], "N47": [9.72, 0.06, 5.54], "N48": [6.36, 5.55, 5.37], "N49": [7.35, 0.08, 9.34], "N50": [6.81, -0.2, 6.52], "N51": [6.74, 5.3, 2.7], "N52": [0.83, 9.57, 6.78], "N53": [9.88, 0.44, 2.74], "N54": [7.0, 0.95, 1.13], "N55": [2.98, 3.95, 1.55], "N56": [4.83, 7.48, 6.45], "N57": [7.17, 5.92, -0.07], "N58": [9.87, 6.99, 0.83], "N59": [8.34, 4.55, 7.32], "N60": [5.41, 4.22, 0.36], "N61": [8.78, 9.35, 7.65], "N62": [2.68, 0.18, 8.81], "N63": [6.59, 10.54, 3.47], "N64": [0.72, 2.88, 10.04], "Si65": [0.19, 9.79, 5.16], "Si66": [4.62, 8.1, 0.63], "Si67": [0.58, 10.62, 2.52], "Si68": [3.36, 0.32, 1.18], "Si69": [1.91, 2.86, 2.38], "Si70": [5.16, 2.37, 6.41], "Si71": [6.01, 0.01, 8.06], "Si72": [3.22, 4.07, 4.69], "Si73": [8.54, 7.73, 7.23], "Si74": [5.89, 0.03, 5.09], "Si75": [6.84, 1.52, 2.72], "Si76": [4.31, 8.19, 5.04], "Si77": [7.69, 1.59, 10.31], "Si78": [8.51, -0.06, 6.72], "Si79": [5.98, 5.63, 1.19], "Si80": [5.6, 5.83, 3.87], "Si81": [3.21, 9.35, 9.07], "Si82": [0.13, 4.29, 4.31], "Si83": [1.45, 7.29, 4.33], "Si84": [6.7, 8.83, 2.92], "Si85": [3.69, 1.57, 9.02], "Si86": [9.71, 1.98, 3.33], "Si87": [8.93, 9.93, 9.21], "Si88": [9.95, 3.58, 0.15], "Si89": [1.65, 5.39, 6.66], "Si90": [4.47, 3.08, 1.15], "Si91": [3.94, 4.32, 7.79], "Si92": [1.3, 3.11, 8.44], "Si93": [10.22, 1.64, 6.21], "Si94": [6.99, 10.07, 0.37], "Si95": [4.25, 1.71, 3.57], "Si96": [9.39, 8.5, 1.46], "Si97": [3.05, 5.73, 2.02], "Si98": [9.09, 7.19, 4.14], "Si99": [6.51, 7.19, 5.89], "Si100": [0.37, 1.46, 0.15], "Si101": [1.14, 0.17, 8.07], "Si102": [8.85, 5.76, 0.32], "Si103": [7.93, 2.86, 7.65], "Si104": [2.77, 6.66, 9.3], "Si105": [0.94, 7.31, 1.36], "Si106": [5.31, 7.75, 8.09], "Si107": [6.71, 4.64, 6.7], "Si108": [2.96, 9.94, 4.0], "Si109": [6.38, 4.36, 9.57], "Si110": [0.9, 7.96, 7.35], "Si111": [9.78, 5.19, 8.0], "Ir112": [8.23, 4.39, 2.87]}}, "gap_in_hse06_ev": 4.48, "gap_in_r2scan_ev": 3.59, "levels": [{"charges": "+1/0", "above_valence_edge_in_hse06_ev": 1.24, "below_conduction_edge_in_hse06_ev": 3.24, "above_valence_edge_in_r2scan_ev": 0.65}, {"charges": "0/−1", "above_valence_edge_in_hse06_ev": 1.57, "below_conduction_edge_in_hse06_ev": 2.91, "above_valence_edge_in_r2scan_ev": 0.99}, {"charges": "−1/−2", "above_valence_edge_in_hse06_ev": 1.85, "below_conduction_edge_in_hse06_ev": 2.63, "above_valence_edge_in_r2scan_ev": 1.39}, {"charges": "−2/−3", "above_valence_edge_in_hse06_ev": 3.21, "below_conduction_edge_in_hse06_ev": 1.27, "above_valence_edge_in_r2scan_ev": 2.69}], "vertical_levels": [{"from_charge": "+1", "to_charge": "0", "above_valence_edge_in_hse06_ev": 2.14, "below_conduction_edge_in_hse06_ev": 2.34}, {"from_charge": "0", "to_charge": "+1", "above_valence_edge_in_hse06_ev": 0.02, "below_conduction_edge_in_hse06_ev": 4.46}, {"from_charge": "0", "to_charge": "−1", "above_valence_edge_in_hse06_ev": 2.16, "below_conduction_edge_in_hse06_ev": 2.32}, {"from_charge": "−1", "to_charge": "0", "above_valence_edge_in_hse06_ev": 0.42, "below_conduction_edge_in_hse06_ev": 4.06}, {"from_charge": "−1", "to_charge": "−2", "above_valence_edge_in_hse06_ev": 2.47, "below_conduction_edge_in_hse06_ev": 2.0}, {"from_charge": "−2", "to_charge": "−1", "above_valence_edge_in_hse06_ev": 1.26, "below_conduction_edge_in_hse06_ev": 3.22}, {"from_charge": "−2", "to_charge": "−3", "above_valence_edge_in_hse06_ev": 3.8, "below_conduction_edge_in_hse06_ev": 0.68}, {"from_charge": "−3", "to_charge": "−2", "above_valence_edge_in_hse06_ev": 2.58, "below_conduction_edge_in_hse06_ev": 1.9}], "u_by_charge_in_hse06_ev": {"0": 0.33, "−1": 0.27, "−2": 1.37}, "states_in_hse06": [{"charge": "+1", "unpaired_electrons": 0, "carriers": "on or beside the defect", "lowest_of_the_charges_tried_at_fermi_levels": "below 1.24 eV", "formation_energy_in_r2scan_ev": 5.93, "correction_included_in_hse06_ev": 0.4, "bonds_of_the_added_Ir": "N at 1.78, N at 1.92, N at 1.94, N at 2.05, N at 2.56 Å", "other_minima": [{"uncorrected_energy_over_this_in_hse06_ev": 0.42, "unpaired_electrons": 2}, {"uncorrected_energy_over_this_in_hse06_ev": 0.75, "unpaired_electrons": 4, "carriers": "some trapped elsewhere in the film"}], "unpaired_electrons_tried_in_either_method": [0, 2, 4], "starts": {"HSE06": 3, "r²SCAN": 28}, "largest_force_ev_per_angstrom": 0.01, "relaxed_positions_of_atoms_that_moved_over_0.15_angstrom": {"N13": [9.03, 4.42, 1.19], "N15": [9.53, 5.48, 4.06], "N31": [8.04, 2.46, 3.21], "Si88": [9.99, 3.55, -0.02], "Ir112": [8.53, 4.29, 2.9]}}, {"charge": "0", "unpaired_electrons": 3, "carriers": "on or beside the defect", "lowest_of_the_charges_tried_at_fermi_levels": "above 1.24 eV and below 1.57 eV", "formation_energy_in_r2scan_ev": 6.58, "bonds_of_the_added_Ir": "N at 1.91, N at 1.95, N at 1.98, N at 2.01 Å", "atoms_with_most_spin": [{"atom": "Ir112", "spin": 1.64}, {"atom": "N13", "spin": 0.33, "from_the_added_atom_angstrom": 2.0, "bonds": "Si at 1.74, Si at 1.81, Ir at 1.98 Å"}, {"atom": "N31", "spin": 0.25, "from_the_added_atom_angstrom": 1.9, "bonds": "Si at 1.69, Si at 1.71, Ir at 1.91 Å"}, {"atom": "N51", "spin": 0.21, "from_the_added_atom_angstrom": 1.9, "bonds": "Si at 1.69, Si at 1.70, Ir at 1.95 Å"}], "other_minima": [{"uncorrected_energy_over_this_in_hse06_ev": 0.12, "unpaired_electrons": 1}], "unpaired_electrons_tried_in_either_method": [1, 3, 5], "starts": {"HSE06": 2, "r²SCAN": 24}, "largest_force_ev_per_angstrom": 0.006, "relaxed_positions_of_atoms_that_moved_over_0.15_angstrom": {"N2": [4.44, 6.71, 1.58], "N9": [5.37, 2.78, 2.41], "N11": [8.57, 9.23, 0.16], "N13": [8.84, 4.21, 1.46], "N14": [6.05, 8.74, 1.21], "N15": [10.13, 5.82, 4.22], "N18": [7.23, 2.83, 9.43], "N28": [5.34, 1.52, 4.86], "N30": [-0.07, 8.45, 4.45], "N31": [8.15, 2.19, 3.31], "N32": [10.11, 2.86, 5.06], "N36": [8.32, 7.97, 2.77], "N40": [2.72, 8.28, 4.23], "N47": [9.76, 0.21, 5.59], "N51": [6.54, 5.39, 2.55], "N54": [7.17, 0.67, 1.3], "N58": [9.88, 6.83, 0.88], "N60": [5.2, 4.38, 0.21], "N63": [6.86, 10.16, 3.58], "Si65": [0.25, 9.93, 5.19], "Si75": [7.99, 0.58, 2.81], "Si77": [7.65, 1.49, 10.44], "Si79": [5.81, 5.76, 1.06], "Si82": [0.21, 4.45, 4.42], "Si83": [1.22, 7.25, 4.35], "Si84": [6.7, 8.55, 2.91], "Si86": [9.84, 2.1, 3.53], "Si90": [4.35, 3.22, 1.06], "Si93": [10.2, 1.76, 6.32], "Si94": [6.98, 9.88, 0.33], "Si95": [4.46, 1.78, 3.46], "Si96": [9.37, 8.33, 1.42], "Si98": [9.19, 7.27, 4.22], "Si102": [8.78, 5.63, 0.46], "Ir112": [7.21, 3.57, 2.39]}}, {"charge": "−1", "unpaired_electrons": 2, "carriers": "on or beside the defect", "lowest_of_the_charges_tried_at_fermi_levels": "above 1.57 eV and below 1.85 eV", "formation_energy_in_r2scan_ev": 7.58, "correction_included_in_hse06_ev": -0.09, "bonds_of_the_added_Ir": "N at 1.92, N at 1.96, N at 1.99, N at 2.10, Si at 2.40 Å", "atoms_with_most_spin": [{"atom": "Ir112", "spin": 1.05}, {"atom": "N13", "spin": 0.28, "from_the_added_atom_angstrom": 2.0, "bonds": "Si at 1.74, Si at 1.81, Ir at 1.96 Å"}, {"atom": "N31", "spin": 0.22, "from_the_added_atom_angstrom": 1.9, "bonds": "Si at 1.69, Si at 1.72, Ir at 1.92 Å"}, {"atom": "N9", "spin": 0.14, "from_the_added_atom_angstrom": 2.1, "bonds": "Si at 1.71, Si at 1.74, Ir at 2.10 Å"}], "other_minima": [{"uncorrected_energy_over_this_in_hse06_ev": 0.01, "unpaired_electrons": 0}], "unpaired_electrons_tried_in_either_method": [0, 2, 4], "starts": {"HSE06": 2, "r²SCAN": 30}, "largest_force_ev_per_angstrom": 0.028, "relaxed_positions_of_atoms_that_moved_over_0.15_angstrom": {"N2": [4.44, 6.74, 1.58], "N9": [5.41, 2.79, 2.41], "N12": [3.03, 2.58, 3.79], "N13": [8.97, 4.32, 1.49], "N15": [10.16, 5.82, 4.24], "N18": [7.23, 2.85, 9.52], "N19": [1.77, 4.57, 5.23], "N22": [0.42, 3.34, 2.96], "N26": [4.37, 9.82, 5.0], "N28": [5.37, 1.5, 4.87], "N30": [-0.06, 8.46, 4.47], "N31": [8.16, 2.15, 3.3], "N32": [10.09, 2.87, 5.08], "N33": [9.46, 1.94, 0.45], "N35": [6.79, 2.87, 6.58], "N36": [8.35, 7.97, 2.76], "N40": [2.73, 8.27, 4.21], "N42": [4.74, 9.38, 8.27], "N47": [9.76, 0.22, 5.59], "N49": [7.2, -0.22, 9.32], "N51": [6.55, 5.41, 2.53], "N54": [7.21, 0.66, 1.32], "N59": [8.32, 4.5, 7.48], "N60": [5.17, 4.42, 0.2], "N63": [6.88, 10.12, 3.6], "Si65": [0.26, 9.94, 5.21], "Si74": [6.01, -0.06, 5.03], "Si75": [8.01, 0.53, 2.84], "Si77": [7.66, 1.95, 10.99], "Si79": [5.81, 5.78, 1.08], "Si82": [0.23, 4.44, 4.43], "Si83": [1.22, 7.25, 4.35], "Si84": [6.71, 8.53, 2.89], "Si86": [9.85, 2.08, 3.54], "Si90": [4.38, 3.24, 1.08], "Si93": [10.18, 1.77, 6.34], "Si94": [7.0, 9.93, 0.29], "Si95": [4.52, 1.78, 3.44], "Si98": [9.2, 7.27, 4.21], "Si103": [7.89, 2.81, 7.88], "Ir112": [7.35, 3.6, 2.34]}}, {"charge": "−2", "unpaired_electrons": 1, "carriers": "on or beside the defect", "lowest_of_the_charges_tried_at_fermi_levels": "above 1.85 eV and below 3.21 eV", "formation_energy_in_r2scan_ev": 8.97, "correction_included_in_hse06_ev": 0.23, "bonds_of_the_added_Ir": "N at 1.95, N at 1.99, N at 2.05, N at 2.15, Si at 2.29 Å", "atoms_with_most_spin": [{"atom": "Ir112", "spin": 0.59}, {"atom": "N13", "spin": 0.17, "from_the_added_atom_angstrom": 2.0, "bonds": "Si at 1.71, Si at 1.79, Ir at 1.99 Å"}, {"atom": "N31", "spin": 0.11, "from_the_added_atom_angstrom": 2.0, "bonds": "Si at 1.68, Si at 1.70, Ir at 1.95 Å"}], "unpaired_electrons_tried_in_either_method": [1, 3], "starts": {"HSE06": 1, "r²SCAN": 25}, "largest_force_ev_per_angstrom": 0.037, "relaxed_positions_of_atoms_that_moved_over_0.15_angstrom": {"N2": [4.44, 6.73, 1.57], "N9": [5.38, 2.8, 2.44], "N12": [3.0, 2.57, 3.82], "N13": [8.98, 4.35, 1.48], "N14": [6.08, 8.75, 1.2], "N15": [10.17, 5.82, 4.24], "N17": [8.9, 1.51, 7.52], "N18": [7.23, 2.84, 9.54], "N19": [1.77, 4.58, 5.22], "N22": [0.4, 3.32, 2.98], "N26": [4.38, 9.8, 5.0], "N28": [5.34, 1.48, 4.88], "N30": [-0.06, 8.45, 4.48], "N31": [8.13, 2.08, 3.42], "N32": [10.1, 2.87, 5.1], "N33": [9.46, 1.95, 0.46], "N35": [6.78, 2.85, 6.6], "N36": [8.37, 7.97, 2.76], "N42": [4.72, 9.37, 8.25], "N44": [5.74, 7.56, 4.04], "N47": [9.77, 0.22, 5.6], "N49": [7.19, -0.26, 9.31], "N51": [6.6, 5.44, 2.52], "N54": [7.22, 0.66, 1.33], "N59": [8.33, 4.48, 7.47], "N60": [5.16, 4.42, 0.2], "N63": [6.87, 10.09, 3.6], "Si65": [0.27, 9.94, 5.21], "Si74": [6.0, -0.07, 5.03], "Si75": [8.01, 0.51, 2.85], "Si77": [7.65, 2.01, 11.08], "Si79": [5.83, 5.76, 1.09], "Si82": [0.23, 4.42, 4.43], "Si83": [1.22, 7.23, 4.35], "Si84": [6.72, 8.5, 2.88], "Si86": [9.82, 2.06, 3.57], "Si90": [4.39, 3.23, 1.11], "Si93": [10.18, 1.77, 6.35], "Si94": [7.0, 9.93, 0.3], "Si95": [4.5, 1.78, 3.45], "Si98": [9.21, 7.26, 4.21], "Si103": [7.88, 2.79, 7.9], "Ir112": [7.4, 3.56, 2.37]}}, {"charge": "−3", "unpaired_electrons": 0, "carriers": "on or beside the defect", "lowest_of_the_charges_tried_at_fermi_levels": "above 3.21 eV", "formation_energy_in_r2scan_ev": 11.66, "correction_included_in_hse06_ev": 1.02, "bonds_of_the_added_Ir": "N at 2.00, N at 2.05, N at 2.10, N at 2.16, Si at 2.23 Å", "unpaired_electrons_tried_in_either_method": [0, 2, 4], "starts": {"HSE06": 1, "r²SCAN": 26}, "largest_force_ev_per_angstrom": 0.02, "relaxed_positions_of_atoms_that_moved_over_0.15_angstrom": {"N2": [4.43, 6.73, 1.56], "N9": [5.34, 2.8, 2.46], "N13": [9.08, 4.38, 1.49], "N14": [6.08, 8.75, 1.2], "N15": [10.19, 5.83, 4.25], "N17": [8.9, 1.51, 7.52], "N18": [7.23, 2.84, 9.54], "N19": [1.77, 4.58, 5.22], "N22": [0.42, 3.3, 3.0], "N26": [4.38, 9.79, 5.0], "N28": [5.32, 1.47, 4.89], "N30": [-0.06, 8.45, 4.49], "N31": [8.13, 2.07, 3.43], "N32": [10.1, 2.87, 5.1], "N33": [9.46, 1.96, 0.47], "N35": [6.78, 2.85, 6.6], "N36": [8.37, 7.97, 2.76], "N42": [4.71, 9.37, 8.24], "N44": [5.73, 7.56, 4.04], "N47": [9.77, 0.21, 5.6], "N49": [7.18, -0.28, 9.3], "N51": [6.59, 5.48, 2.53], "N53": [9.83, 0.39, 2.88], "N54": [7.22, 0.67, 1.33], "N60": [5.14, 4.42, 0.19], "N63": [6.87, 10.08, 3.6], "Si65": [0.27, 9.94, 5.21], "Si74": [6.01, -0.07, 5.02], "Si75": [8.01, 0.53, 2.85], "Si77": [7.65, 2.07, 11.14], "Si79": [5.84, 5.75, 1.09], "Si82": [0.23, 4.41, 4.43], "Si83": [1.21, 7.22, 4.35], "Si84": [6.72, 8.5, 2.88], "Si86": [9.8, 2.06, 3.56], "Si90": [4.39, 3.23, 1.12], "Si93": [10.17, 1.77, 6.35], "Si95": [4.49, 1.78, 3.46], "Si98": [9.21, 7.26, 4.2], "Si102": [8.82, 5.66, 0.43], "Si103": [7.89, 2.8, 7.91], "Ir112": [7.35, 3.58, 2.37]}}]}